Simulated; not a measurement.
{"formula": "Cs3Sr2NpSe6", "space_group": "C2/m", "property": "refractive index and optical absorption", "method": {"name": "r²SCAN+rVV10 by independent particles, moved to HSE06's gap, without excitons, local fields, phonons or spin–orbit coupling", "program": "dft", "known_error": "We have no test on magnets, and in our tests on 54 other crystals with direct gaps over 1.2 eV, it missed the refractive index measured below the gap by 3% on average."}, "notes": ["Spin–orbit coupling, which is left out, splits a partly filled f shell, and may change the gap and this spectrum markedly.", "The onsets share the error of HSE06's gap. We have no test on such magnets, and in our tests on four magnetic dioxides of actinides HSE06 missed the measured gap by 0.3 eV on average.", "The remaining notes are on the crystal's structure and ground state.", "A partly filled 5f shell has several states in r²SCAN, and a calculation can end in one that is up to 0.1 eV per atom above the lowest, with another gap and another ranking of the magnetic orders.", "The ground state's moments on neptunium are the spins alone, without the orbital moments that spin–orbit coupling brings. The real moments on neptunium, and their order, may be quite different, or they may vanish.", "r²SCAN puts the filled 5f levels of neptunium too high and the empty ones too low, so the real gap may be much wider than r²SCAN's.", "With spin–orbit coupling a gap in r²SCAN+rVV10 is usually too narrow, so it needn't be nearer the real one than the gap without.", "r²SCAN+rVV10 can choose the wrong magnetic order, or give one to a crystal that really has none."], "caution": "Some of these results are doubtful; see the notes after them.", "structure": {"cell": {"a": 7.628, "b": 13.169, "c": 8.674, "beta": 106.89}, "sites": [["Cs", "2a", 0, 0, 0], ["Cs", "4g", 0, 0.3231, 0], ["Sr", "4h", 0, 0.1655, 0.5], ["Np", "2d", 0, 0.5, 0.5], ["Se", "4i", 0.2663, 0, 0.6964], ["Se", "8j", 0.2137, 0.3496, 0.6907]], "relaxed_in": "r²SCAN+rVV10", "starting_structure": "a calculated one from the Alexandria database"}, "values": {"refractive_index_at_long_wavelengths": 2.28, "electronic_permittivity": 5.19, "refractive_index_at_589_nm": 2.69, "refractive_index_at_589_nm_by_polarisation": {"at 35° from c": 2.45, "at 52° from a": 2.55, "along b": 3.03}, "birefringence_at_long_wavelengths": 0.074, "birefringence_at_589_nm": 0.582, "abbe_number": null, "onset_of_direct_absorption_at_1_per_μm_eV": 1.79, "onset_above_band_gap_eV": 0.31, "onset_of_direct_absorption_at_10_per_μm_eV": 2.09, "direct_absorption_at_589_nm_per_μm": 11, "efficiency_of_an_ideal_solar_cell_0.5_μm_thick_by_direct_absorption_percent": 23.7}, "ground_state": {"method": "r²SCAN+rVV10", "program": "dft", "energy_above_hull_meV_per_atom": 37, "magnetic_order": "antiferromagnetic"}, "notes_on_the_results": {"notes": ["Every transition is moved up by 0.79 eV, which makes the least direct gap 1.49 eV, as in HSE06. That is also its band gap, to within 0.02 eV. The spectrum's run in the DFT code moved the transitions up by 0.64 eV, and our own script moved them from there to HSE06's direct gap, keeping their dipoles and finding the change in ε₁ by the Kramers–Kronig relation.", "The transition across r²SCAN+rVV10's least direct gap is forbidden or nearly so: its Kane energy 2|p|²/m is under 0.01 eV. No transition at that point up to 3.0 eV higher has a mean Kane energy of 1 eV.", "Some polarisation reaches 1 per μm at 1.76 eV, and at 1.92 eV all of them do, a spread of 0.15 eV. The first polarisation lies at 38° from c and the last at 35° from a, 76° apart.", "Up to 8 eV, the mean ε₂, smoothed by 0.1 eV, has peaks of 2.8 at 2.3 eV, 3.4 at 3.5 eV and 3.9 at 5.6 eV.", "Light of 589 nm lies above the direct gap, so the index there is the real part of a complex one, which we haven't tested and which can change fast with the wavelength. The mean index doesn't rise from 656 nm to 486, where it is 2.62 and 2.28, so it has no Abbe number.", "The mean indices, the absorption, its onsets and the efficiency are from n and k averaged over the three principal polarisations, whose permittivities are the eigenvalues of the complex tensor. The electronic permittivity is the mean of those eigenvalues in the static limit, and so needn't be the mean index squared. At 589 nm the three polarisations have indices of 2.48, 2.55 and 3.03, and coefficients 4πk/λ of 4.7, 21 and 6.7 per μm. The principal polarisations aren't all linear here, so their indices differ from those of linear ones, which give the birefringence. The onsets that are given for single polarisations are for linear ones, which needn't be these. Where the polarisations differ much, a real film or powder can be far from their mean, depending on its grains' size and orientation.", "Sunlight (AM1.5G) offers 29.9 mA/cm² above the band gap of 1.48 eV, of which a film 500 nm thick on a mirror, with no reflection at its front, absorbs 22.0. With only the radiative loss of a perfect absorber with that gap, a film's efficiency would be 23.7%. That is as uncertain as the absorption near the edge.", "The shift exceeds the gap that it corrects, so the strength of the absorption near the edge is uncertain. Where that absorption is strong, the index is uncertain too, even at long wavelengths. In a magnet one shift for all transitions is crude, and those within an ion's own shell, which colour many such crystals, are missing. With Np, spin–orbit coupling could lower the edge by anything from almost nothing to about 1.2 eV, and no value from this spectrum is corrected for that. If p, d or f levels of Np form a band edge, spin–orbit coupling mixes them, which can brighten a weak or forbidden transition, though not one that parity forbids, and can shrink the spread between polarisations. r²SCAN+rVV10 misplaces the f levels of Np, so the transitions from or to them are unreliable.", "The HSE06 gap to which the spectrum is moved is itself unsure. Another state of the electrons lies only 0.9 meV per atom above the one that is taken, and has a gap of about 1.3 eV, so the shift hangs on a very small difference in energy.", "The remaining notes are on the crystal's structure and ground state.", "The ground state's band edges weren't searched for again with spin–orbit coupling, so its gap with that may be too wide."]}, "run_times": {"this_property": ["HSE06 single point with band energies, 3 runs (24 atoms, 8 k-points, spin-polarised): from 12 min to 30 min (both of those: bands at 3 k-points) on 32 vCPUs, summing to 71 min.", "PBEsol+U single point, 2 runs (24 atoms, 4 k-points, spin-polarised): 33 to 55 s each on 4 vCPUs (Intel Xeon).", "PBEsol+U search for the lowest filling of the orbitals (24 atoms, 4 k-points, spin-polarised, light settings): 6.8 min on 4 vCPUs (Intel Xeon).", "r²SCAN+rVV10 single point with independent-particle optics, 2 runs (24 atoms, 60 k-points, spin-polarised): 87 s (1 k-point for the optics, 84 empty bands) and 76 min (186 empty bands, k·p interpolation between the k-points) on 16 vCPUs (AMD EPYC).", "Together these used 59 vCPU-hours.", "Of these, the runs added for an absorption spectrum (methods run: r²SCAN+rVV10) used 21 vCPU-hours.", "A calculation may also rest on runs that weren't added for it."]}}